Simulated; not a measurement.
{"formula": "Y2InAl", "space_group": "P4/mmm", "property": "relaxed structure and formation energy", "method": {"name": "r²SCAN", "program": "dft", "known_error": "On alloys and other crystals with few anions or none in our tests, it missed measured formation enthalpies by 0.05 eV per atom and volumes by 1.5% on average. Its competing phases and elements may have used any of our builds. Put on one zero, their energies agreed within 0.13 meV per atom in nine of ten, but about one magnetic run in fifty ended in another state."}, "notes": ["A learned potential took the relaxation's first steps, and DFT finished it. No distortion of lower symmetry was looked for, except any that an order of spins or orbitals brings, so the crystal may be unstable against one.", "The hull is built from a list of measured and predicted phases of these elements, in the same method. Most of those were relaxed by a learned potential and then loosely by DFT, which in a few left the potential's cell as it was.", "In our tests the cohesive energies of 22 transition metals missed by 0.4 eV per atom on average, and a compound carries its elements' errors in proportion.", "The states at the Fermi level are averaged over about 0.1 eV.", "The formation energy is relative to hcp Y (ferromagnetic in r²SCAN, unlike the real metal; the moments lower that metal by about 40 meV per Y atom), tetragonal In and fcc Al."], "structure": {"cell": {"a": 5.213, "c": 3.68}, "sites": [["Y", "2e", 0, 0.5, 0.5], ["In", "1a", 0, 0, 0], ["Al", "1c", 0.5, 0.5, 0]], "relaxed_in": "r²SCAN", "before_relaxation": {"source": "a calculated one from the Alexandria database", "space_group": "P4/mmm", "cell": {"a": 5.22, "c": 3.697}, "sites": [["Y", "2e", 0, 0.5, 0.5], ["In", "1a", 0, 0, 0], ["Al", "1c", 0.5, 0.5, 0]]}}, "values": {"formation_energy_eV_per_atom": -0.503, "energy_above_hull_meV_per_atom": 85, "cohesive_energy_eV_per_atom": 4.06, "band_gap_eV": 0.0, "states_at_fermi_level_per_eV_per_atom": 0.38, "unenhanced_sommerfeld_coefficient_mJ_per_K2_per_mol_of_atoms": 0.9, "density_g_per_cm3": 5.31, "volume_Å3_per_atom": 25.0, "magnetic_order": "none", "dimensions_of_bonding": 3, "is_polar": false, "nearest_neighbours_Å": {"Y–Al": 3.19, "Y–In": 3.19}, "neighbours": {"Y": "4 In at 3.19 Å, 4 Al at 3.19 Å and 6 Y (2 at 3.68 and 4 at 3.69 Å)", "In": "8 Y at 3.19 Å, 2 In at 3.68 Å and 4 Al at 3.69 Å", "Al": "8 Y at 3.19 Å [cube]"}, "shortest_distances_of_other_pairs_Å": {"Al–Al": 3.68}, "lowest_mixture_of_other_formulas": [{"formula": "Y3In2", "space_group": "I4/mcm", "share_of_atoms": 0.625, "formation_energy_eV_per_atom": -0.592, "structure_is_by_analogy": true}, {"formula": "YAl2", "space_group": "Fd-3m", "share_of_atoms": 0.375, "formation_energy_eV_per_atom": -0.581, "structure_is_from": "the Materials Project"}], "energy_above_that_mixture_meV_per_atom": 85}, "notes_on_the_results": {"notes": ["Another structure of this formula, one built by analogy with a form of Pm₂InAl, in space group Fm-3m, lies 1 meV per atom below the crystal, which counts as a tie, and has nearly the same volume.", "No lower state came from starting with parallel spins."]}, "run_times": {"relaxation_and_ground_state": ["The learned potential PET-MAD, first guess at the structure, which DFT may not use (4 atoms): 14 s on 4 vCPUs (AMD EPYC).", "r²SCAN single point, 4 runs (4 atoms): from 6 s (300 k-points, light settings) to 17 s (300 k-points, spin-polarised, light settings) on 4 vCPUs (Intel Xeon), summing to 44 s.", "r²SCAN relaxation (4 atoms, 350 k-points, 5 steps): 13 s on 4 vCPUs (Intel Xeon).", "r²SCAN relaxation (4 atoms, 2,106 k-points, 6 steps): 23 s on 16 vCPUs (Intel Xeon).", "r²SCAN single point with band energies (4 atoms, 432 k-points, bands at 213 k-points): 25 s on 4 vCPUs (Intel Xeon).", "Together these used 13 vCPU-minutes."]}}